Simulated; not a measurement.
{"material": "amorphous SiO₂/largely crystalline HfO₂ with an oxide layer of 75% Mg and 25% Ga", "family": "dipole layers between amorphous silica and largely crystalline hafnia", "design": {"dopant": "Ga", "codopant": "Mg", "share": 75}, "added_cations_1e14_per_cm2": {"Ga": 1.81, "Mg": 5.44}, "method": "Learned potentials made this structure. NEP89 quenched the two films, and PET-MAD relaxed them, and then, with every mass set to 25 u, melted the middle of the stack at 5000 K, held it at 3200 K for 4.5 ps, cooled it to 1400 K in 9 ps and then to 100 K, and relaxed it. r²SCAN at 500 eV (PAW, Γ point, dipole correction) then relaxed it for up to 12 steps, towards 0.12 eV/Å. Atoms tagged 0 stayed where the potentials put them, and those tagged 2 moved as one body. The undoped stacks' and crystalline oxides' values were calculated beforehand in the DFT code, with the same PAW files. A threshold shift is the vacuum step of a blank, which is the same stack with a layer of HfO₂, less this stack's.", "check_against_measurements": "This method missed its check: for six elements, differences between mean shifts were 0.32 V off, where 0.25 was allowed and predicting no change gives 0.44. That supports a large change's direction, and not its size. The other quantities are unchecked. No measured shift was compared for Ga.", "limits": "There is no silicon channel, gate metal or fixed charge, and the layer was put at the interface by hand. The potentials have no explicit long-range electrostatics. PET-MAD's energies favour large dipoles more than r²SCAN's do, so it probably exaggerates differences between layers. The slab's free faces can set its gap. The melt's height is fixed by an assumed volume for each oxide, which the added thickness mostly repeats.", "note": "This is one small glass. Its step scatters from glass to glass by 0.6 to 1.2 V, depending on the layer, so only the mean of many is a prediction. A state's shares are as the DFT code divides it among the atoms, and another division would give other shares.", "zero_of_the_shifts": "The blank only adds HfO₂ to HfO₂, which should shift nothing, yet its vacuum step lies 0.26 ± 0.05 V from that of the stack with no layer, for an unknown cause. So the zero of these shifts is unsure by about that much, and those from the blank were mostly more negative than the measured ones. This layer's mean shift is negative from the blank and positive from the stack with no layer, so the calculation doesn't show which way it moves a threshold.", "threshold_shift_of_all_cells_V": {"mean": -0.257, "standard_error": 0.077, "cells": 128, "mean_from_the_stack_with_no_layer": 0.007}, "r2SCAN": {"vacuum_step_hafnia_less_silica_eV": -1.897, "slab_gap_eV": 3.796, "highest_filled_state_shares": {"Si": 0.0, "O": 0.93, "Hf": 0.06, "Mg": 0.01, "Ga": 0.0}, "lowest_empty_state_shares": {"Si": 0.0, "O": 0.39, "Hf": 0.61, "Mg": 0.0, "Ga": 0.0}, "threshold_shift_V": -0.125, "largest_force_left_eV_per_angstrom": 0.061, "dopants": {"Ga": {"effective_coordination_number": 3.83, "oxygen_bond_angstrom": 1.836, "share_of_its_oxygens_on_Si": 0.5, "share_of_its_oxygens_on_Hf": 0.5}, "Mg": {"effective_coordination_number": 3.75, "oxygen_bond_angstrom": 1.989, "share_of_its_oxygens_on_Si": 0.65, "share_of_its_oxygens_on_Hf": 0.45}}, "Si_O_Si_bridges": 42, "oxygens_on_one_Si": 12, "O_O_bonds": 0}, "structure_from_the_learned_potentials": {"cell_angstrom": [10.5, 10.5, 28.0], "elements": "Si O Si O Si O Si Si O O O Si O Si O O O Si O O O O Si O Si O O O O Si O O O O O O Si Si Si Si Si O O O O O Si O O O O O O O O O Si O O O Si Si O O O Si O Si O O Si Si O O Hf Hf O O Hf O Hf O O O O Hf Hf O Hf O Hf O O Hf O O O O O Hf O Hf O O O O Hf O O O O Hf O O Hf O O Hf Hf O O Hf O Hf Hf O Hf O O O Hf O O O Hf O O O O O O Hf Hf O O O O O Mg Mg O Mg O O O Ga O Mg Mg Ga Mg", "tags": "01010000111111011111110110011001001011101000011110000010000101001101001012122112212112211222111221112121111122121111221112221212122122122212122211111111111111111", "positions_angstrom": [[3.743, 9.258, 7.228], [5.604, 2.911, 10.948], [0.996, 9.025, 6.387], [3.664, 1.333, 10.606], [5.669, 6.847, 7.394], [3.729, 0.395, 7.442], [1.188, 6.043, 6.067], [9.689, 3.949, 5.836], [8.61, 9.077, 12.441], [1.845, 7.473, 13.165], [10.017, 2.117, 12.87], [8.726, 1.094, 9.256], [1.489, 7.722, 10.438], [1.68, 4.032, 10.68], [6.398, 7.084, 8.82], [9.237, 6.657, 13.325], [4.487, 5.812, 14.717], [6.581, 4.065, 11.473], [0.406, 4.454, 9.742], [8.669, 10.217, 10.094], [1.515, 2.4, 14.635], [1.432, 2.463, 11.138], [3.985, 4.706, 6.189], [6.259, 9.542, 11.139], [0.091, 1.62, 14.31], [5.349, 4.508, 5.263], [6.988, 3.467, 7.097], [9.012, 2.277, 10.342], [2.272, 0.353, 12.646], [10.188, 5.199, 8.502], [9.614, 4.097, 7.463], [7.726, 0.975, 12.209], [8.946, 6.193, 8.786], [3.477, 3.138, 6.427], [1.764, 5.297, 11.715], [4.702, 2.614, 8.509], [5.09, 4.463, 14.014], [8.174, 7.524, 12.606], [4.281, 2.711, 10.044], [4.295, 1.884, 7.124], [8.718, 2.203, 11.936], [2.595, 9.152, 6.079], [4.532, 5.652, 7.439], [8.241, 4.316, 5.131], [0.747, 9.041, 7.998], [3.192, 3.926, 10.065], [2.288, 6.894, 11.686], [7.731, 7.118, 11.044], [3.849, 7.048, 11.489], [8.18, 1.117, 6.092], [0.695, 7.567, 5.72], [9.844, 1.242, 8.102], [0.072, 10.287, 5.899], [0.232, 5.026, 5.25], [1.592, 10.339, 10.12], [2.716, 5.594, 5.664], [6.854, 4.629, 5.945], [5.634, 1.477, 6.312], [7.288, 1.22, 8.503], [7.876, 3.546, 12.329], [9.772, 1.103, 6.45], [7.717, 10.036, 11.44], [5.046, 8.304, 6.892], [3.22, 8.6, 8.621], [7.032, 4.869, 10.147], [7.583, 6.312, 9.66], [6.85, 6.189, 6.455], [1.743, 8.903, 9.33], [0.929, 5.877, 7.678], [10.278, 2.436, 5.652], [2.178, 0.968, 11.149], [7.044, 1.832, 7.007], [5.803, 3.039, 17.549], [2.83, 3.129, 20.857], [4.988, 1.153, 17.223], [1.582, 6.621, 22.443], [5.685, 4.875, 22.867], [9.158, 4.895, 19.217], [2.522, 9.973, 18.779], [0.435, 4.872, 22.869], [1.582, 3.123, 22.443], [4.437, 1.298, 15.449], [8.08, 3.122, 20.857], [3.485, 1.463, 18.906], [9.207, 8.466, 19.23], [9.493, 8.371, 21.339], [6.832, 3.123, 22.444], [3.904, 6.59, 17.231], [2.597, 3.361, 18.614], [0.437, 8.372, 22.863], [4.244, 8.375, 21.339], [5.359, 10.125, 21.053], [0.837, 2.87, 17.645], [5.287, 4.956, 17.015], [6.231, 4.117, 15.153], [0.437, 1.373, 22.866], [8.079, 6.626, 20.856], [3.72, 9.937, 17.286], [9.136, 1.343, 19.15], [5.117, 8.405, 17.326], [2.878, 4.876, 22.815], [8.016, 6.698, 18.739], [0.108, 6.62, 21.053], [1.471, 8.159, 18.533], [9.413, 2.021, 15.367], [0.917, 0.029, 17.744], [7.688, 10.053, 18.729], [6.666, 8.228, 18.784], [0.11, 3.123, 21.053], [2.828, 10.122, 20.855], [6.631, 7.506, 13.236], [9.494, 4.871, 21.34], [3.964, 4.835, 19.202], [9.527, 6.749, 17.368], [9.945, 1.385, 17.282], [0.888, 8.05, 15.578], [8.129, 1.377, 22.815], [1.58, 10.122, 22.44], [10.456, 8.602, 17.229], [6.552, 1.237, 19.058], [1.674, 5.458, 15.445], [9.494, 1.374, 21.339], [5.686, 1.373, 22.868], [6.83, 6.624, 22.442], [7.394, 3.088, 18.859], [2.879, 8.373, 22.814], [2.732, 6.591, 18.813], [2.878, 1.375, 22.808], [8.967, 10.045, 17.11], [8.126, 4.874, 22.812], [4.244, 4.874, 21.34], [6.67, 5.12, 18.536], [8.129, 8.374, 22.815], [8.078, 10.125, 20.858], [10.196, 4.701, 17.394], [5.358, 3.124, 21.054], [2.829, 6.624, 20.856], [5.687, 8.376, 22.866], [6.412, 6.789, 16.494], [0.106, 10.122, 21.053], [3.968, 8.358, 19.23], [4.246, 1.373, 21.337], [6.832, 10.124, 22.444], [5.358, 6.625, 21.052], [4.474, 8.375, 15.33], [9.583, 4.842, 15.549], [6.284, 10.094, 17.12], [0.326, 0.094, 14.63], [1.194, 9.228, 13.711], [2.812, 7.081, 15.103], [8.637, 3.177, 17.33], [5.508, 7.871, 11.473], [1.414, 5.133, 18.552], [5.741, 4.876, 12.592], [3.442, 3.741, 16.822], [5.773, 7.24, 14.779], [3.806, 3.479, 13.896], [0.084, 6.273, 14.594], [3.237, 1.471, 13.995], [2.452, 3.885, 15.198], [8.177, 3.582, 15.286]]}, "structure_after_r2SCAN": {"cell_angstrom": [10.5, 10.5, 28.0], "elements": "Si O Si O Si O Si Si O O O Si O Si O O O Si O O O O Si O Si O O O O Si O O O O O O Si Si Si Si Si O O O O O Si O O O O O O O O O Si O O O Si Si O O O Si O Si O O Si Si O O Hf Hf O O Hf O Hf O O O O Hf Hf O Hf O Hf O O Hf O O O O O Hf O Hf O O O O Hf O O O O Hf O O Hf O O Hf Hf O O Hf O Hf Hf O Hf O O O Hf O O O Hf O O O O O O Hf Hf O O O O O Mg Mg O Mg O O O Ga O Mg Mg Ga Mg", "tags": "01010000111111011111110110011001001011101000011110000010000101001101001012122112212112211222111221112121111122121111221112221212122122122212122211111111111111111", "positions_angstrom": [[3.743, 9.258, 7.228], [5.569, 2.961, 10.948], [0.996, 9.025, 6.387], [3.642, 1.374, 10.628], [5.669, 6.847, 7.394], [3.729, 0.395, 7.442], [1.188, 6.043, 6.067], [9.689, 3.949, 5.836], [8.614, 9.09, 12.434], [1.64, 7.685, 13.02], [9.993, 2.407, 12.736], [8.719, 1.166, 9.259], [1.41, 7.739, 10.35], [1.689, 4.105, 10.667], [6.398, 7.084, 8.82], [9.025, 6.537, 13.096], [4.262, 6.06, 14.553], [6.487, 4.161, 11.458], [0.397, 4.487, 9.751], [8.742, 10.332, 10.162], [1.354, 2.47, 14.572], [1.421, 2.526, 11.078], [3.985, 4.706, 6.189], [6.287, 9.688, 11.133], [-0.106, 1.808, 14.192], [5.349, 4.508, 5.263], [6.988, 3.467, 7.097], [8.869, 2.416, 10.303], [2.107, 0.428, 12.593], [10.188, 5.199, 8.502], [9.614, 4.097, 7.463], [7.784, 1.04, 12.286], [8.946, 6.193, 8.786], [3.477, 3.138, 6.427], [1.779, 5.39, 11.678], [4.702, 2.614, 8.509], [4.85, 4.696, 13.85], [8.031, 7.575, 12.53], [4.259, 2.739, 10.034], [4.295, 1.884, 7.124], [8.633, 2.343, 11.905], [2.595, 9.152, 6.079], [4.532, 5.652, 7.439], [8.241, 4.316, 5.131], [0.747, 9.041, 7.998], [3.197, 3.976, 10.047], [2.206, 7.013, 11.634], [7.579, 7.236, 10.974], [3.767, 7.244, 11.5], [8.18, 1.117, 6.092], [0.695, 7.567, 5.72], [9.844, 1.242, 8.102], [0.072, 10.287, 5.899], [0.232, 5.026, 5.25], [1.594, 10.382, 10.053], [2.716, 5.594, 5.664], [6.854, 4.629, 5.945], [5.634, 1.477, 6.312], [7.288, 1.22, 8.503], [7.711, 3.614, 12.403], [9.772, 1.103, 6.45], [7.752, 10.127, 11.472], [5.046, 8.304, 6.892], [3.22, 8.6, 8.621], [7.063, 4.891, 10.149], [7.582, 6.334, 9.646], [6.85, 6.189, 6.455], [1.737, 8.93, 9.301], [0.929, 5.877, 7.678], [10.278, 2.436, 5.652], [2.124, 1.02, 11.092], [7.044, 1.832, 7.007], [5.218, 3.37, 17.39], [2.117, 3.467, 20.629], [4.504, 1.457, 17.049], [0.868, 6.959, 22.215], [4.971, 5.213, 22.639], [8.476, 5.195, 19.005], [1.95, 10.309, 18.522], [-0.279, 5.21, 22.642], [0.868, 3.461, 22.215], [4.336, 1.603, 15.212], [7.366, 3.46, 20.629], [2.904, 1.771, 18.736], [8.563, 8.788, 19.0], [8.78, 8.709, 21.111], [6.118, 3.461, 22.216], [3.377, 6.904, 16.979], [2.038, 3.669, 18.387], [-0.276, 8.71, 22.636], [3.53, 8.713, 21.111], [4.645, 10.463, 20.826], [0.254, 3.149, 17.577], [4.779, 5.24, 16.804], [5.938, 4.368, 15.03], [-0.277, 1.711, 22.638], [7.365, 6.964, 20.629], [3.173, 10.286, 17.02], [8.51, 1.671, 18.942], [4.563, 8.737, 17.133], [2.164, 5.214, 22.587], [7.346, 7.036, 18.455], [-0.606, 6.958, 20.826], [0.883, 8.478, 18.269], [9.181, 2.326, 15.158], [0.354, 0.332, 17.501], [7.119, 10.36, 18.498], [6.024, 8.57, 18.642], [-0.604, 3.461, 20.825], [2.115, 10.46, 20.628], [6.51, 7.666, 13.186], [8.781, 5.209, 21.112], [3.328, 5.185, 18.997], [8.936, 7.051, 17.169], [9.39, 1.675, 17.095], [0.396, 8.232, 15.374], [7.415, 1.715, 22.587], [0.867, 10.46, 22.212], [9.897, 8.874, 16.949], [5.964, 1.544, 18.791], [1.475, 5.683, 14.99], [8.781, 1.712, 21.111], [4.973, 1.711, 22.641], [6.117, 6.962, 22.214], [6.831, 3.406, 18.613], [2.165, 8.711, 22.586], [2.158, 6.924, 18.559], [2.165, 1.713, 22.58], [8.414, 10.357, 16.87], [7.412, 5.212, 22.584], [3.53, 5.212, 21.112], [6.044, 5.422, 18.384], [7.416, 8.712, 22.587], [7.365, 10.463, 20.63], [9.605, 4.976, 17.285], [4.644, 3.462, 20.827], [2.116, 6.962, 20.629], [4.974, 8.714, 22.638], [6.015, 7.11, 16.441], [-0.608, 10.46, 20.825], [3.335, 8.695, 18.989], [3.533, 1.711, 21.11], [6.119, 10.462, 22.216], [4.644, 6.963, 20.824], [4.156, 8.634, 15.102], [9.287, 5.092, 15.403], [5.761, 10.363, 16.914], [-0.045, 0.258, 14.445], [0.845, 9.401, 13.517], [2.555, 7.293, 14.852], [8.065, 3.443, 17.055], [5.449, 8.025, 11.334], [0.851, 5.478, 18.235], [5.595, 5.059, 12.457], [2.948, 3.986, 16.621], [5.518, 7.521, 14.66], [3.576, 3.709, 13.673], [-0.17, 6.459, 14.434], [3.09, 1.642, 13.824], [2.146, 4.081, 14.905], [7.887, 3.856, 14.94]]}, "run_times": ["melt and quench of 2 cells with the learned potential PET-MAD, 64 runs (161 atoms): 2,047 to 5,762 s each on 4 vCPUs (AMD EPYC, Intel Xeon).", "r²SCAN relaxation, 128 runs (161 atoms): 95 to 1,109 s each on 16 vCPUs (AMD EPYC, Intel Xeon).", "HSE06 single point, 4 runs (161 atoms): 437 to 727 s each on 16 vCPUs (AMD EPYC, Intel Xeon)."]}